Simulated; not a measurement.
{"formula": "Sr2PdZn", "space_group": "R3m", "property": "optical response and colour of a metal", "method": {"name": "r²SCAN+rVV10", "program": "dft", "known_error": "In our tests on 21 metals, its reflectance near 633 nm missed the measured one by 4 percentage points in the median, but by 19 to 28 in copper, TiN and AuAl₂, and in an earlier test by 38 in VN."}, "notes": ["The spectrum is that of independent particles, without local fields or spin–orbit coupling. The free electrons' damping isn't calculated, but taken as 0.1 eV. The transitions between bands are smeared by 0.1 eV, and their lifetimes, which would smooth peaks and dips, are left out.", "A reflectance is a flat surface's at normal incidence, and the colour is that of its mirror reflection in daylight. They and ε are means over polarisations. The film is free-standing and has that mean ε, and the sunlight is AM1.5G. The sphere is far smaller than the wavelength, and a value for a range is a mean over photon energy.", "Local fields would change ε most for light polarised perpendicular to its layers.", "The lowest plasmon is taken as the first energy at which ε₁ rises through zero with an ε₂ under 2, or under 5 if that zero is sharp. The strongest peak of energy loss can lie far higher."], "values": {"unscreened_plasma_energy_of_free_electrons_eV": 4.1, "least_unscreened_plasma_energy_over_polarisations_eV": 3.94, "polarisation_of_plasmon_and_onset": "none, as they are those of the mean ε", "lowest_plasmon_eV": 5.32, "interband_onset_eV": null, "reflectance_percent": {"450 nm": 49, "550 nm": 60, "633 nm": 66, "650 nm": 67}, "permittivity_at_633_nm": {"ε1": -8.6, "ε2": 6.4}, "interband_ε2": {"0.5 eV": 56, "0.75 eV": 36, "1 eV": 18, "1.25 eV": 12, "1.5 eV": 15, "2 eV": 5.7, "3 eV": 3.5, "5 eV": 1.9}, "plasmonic_quality_−ε1/ε2_at_633_nm": 1.3, "colour_CIELAB": {"L*": 82, "a*": -2, "b*": 11, "C*": 11}, "sunlight_absorbed_by_an_opaque_piece_percent": 35, "daylight_through_a_10_nm_film_percent": 55, "width_of_hyperbolic_range_eV": 0.0, "absorption_of_a_small_sphere_in_water_um2_per_um3": {"400 to 700 nm": 48, "700 to 1350 nm": 8.7}, "mean_interband_ε2_from_800_to_2500_nm": 25}, "structure": {"cell": {"a": 4.401, "c": 23.413}, "sites": [["Sr", "3a", 0, 0, 0], ["Sr", "3a", 0, 0, 0.1735], ["Pd", "3a", 0, 0, 0.4196], ["Zn", "3a", 0, 0, 0.7536]], "relaxed_in": "r²SCAN+rVV10", "starting_structure": "a calculated one from the Open Quantum Materials Database"}, "ground_state": {"method": "r²SCAN+rVV10", "program": "dft", "energy_above_hull_meV_per_atom": 0, "magnetic_order": "none"}, "notes_on_the_results": {"notes": ["The free electrons' plasma energy is 4.10 eV (4.2 across c and 3.9 along c). With the transitions between bands, the lowest plasmon lies at 5.32 eV, where the mean ε₁ rises through zero and ε₂, with the free electrons' part, is 1.8. By axis, the lowest plasmons are: 5.81 eV across c and 7.31 eV (a zero at 2.84 eV is too damped) along c.", "Up to 8 eV, the mean ε₂ of the transitions between bands has a local peak of 4.6 at 3.6 eV. It is already over 1 at 0.3 eV, the lowest energy that is looked at, so no onset is given. A clear window, in which it stays under 1 just above the plasmon, is looked for only where the plasmon lies under 5 eV.", "At 633 nm, by axis, ε is −12 + 7.5i across c and −2.5 + 4.1i along c. Depending on the polarisation, it reflects 75% across c and 46% along c, a contrast of 29 points.", "Between 0.5 and 5 eV, a small sphere of it in water absorbs with its most prominent peak at 4.60 eV, where its cross-section for each volume is 113 μm² per μm³ and ε is −1.8 + 2.2i for the polarisation that absorbs most. The sphere's plasmon needs ε₁ near −3.5 and a small ε₂.", "From 4.61 eV to 5.81 eV, ε₁ is negative for one polarisation and positive for another, and that is the widest of several such stretches. But to count as hyperbolic it has to be larger in size than ε₂ in both, and no such range is 0.05 eV wide. Within that stretch it comes nearest at 5.21 eV, where ε is −0.51 + 1.6i across c and 0.62 + 2.0i along c."]}, "run_times": {"this_property": ["r²SCAN+rVV10 single point with independent-particle optics (4 atoms, 500 k-points, 77 bands, k·p interpolation between the k-points): 58 s on 4 vCPUs (AMD EPYC)."]}}